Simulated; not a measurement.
{"formula": "Ce2Pt2In", "space_group": "P4/mbm", "property": "a calculation that gave no result", "of": {"calculation": "a slab", "settings": {"faces": 3, "most_electrons": 2100, "hybrid_electrons": 1200, "states": true, "thickness": 12, "hybrid": false}, "face": "(1 0 0)", "cut": "1 of 2"}, "method": {"name": "a slab, for the crystal as relaxed in r²SCAN", "program": "dft"}, "notes": ["The remaining notes are on the crystal's structure and ground state.", "r²SCAN leaves the 4f electron of trivalent Ce at the Fermi level, which can make an insulator a metal. A partly filled 4f shell has several states in r²SCAN, and a calculation can end in one that is up to 0.1 eV per atom above the lowest.", "r²SCAN can give a metal moments that are too large, or that the real one lacks, and can choose the wrong order."], "caution": "The crystal's structure or ground state is in some doubt; see the notes after the results.", "structure": {"cell": {"a": 7.853, "c": 3.818}, "sites": [["Ce", "4g", 0.1729, 0.6729, 0], ["Pt", "4h", 0.3689, 0.8689, 0.5], ["In", "2b", 0, 0, 0.5]], "relaxed_in": "r²SCAN", "starting_structure": "a calculated one from the Materials Project"}, "ground_state": {"method": "r²SCAN", "program": "dft", "energy_above_hull_meV_per_atom": 2, "magnetic_order": "antiferromagnetic"}, "notes_on_the_results": {"notes": ["The slab of (1 0 0) gave no values. A run needed more time or memory than it was given.", "The remaining notes are on the crystal's structure and ground state.", "In its magnetic order, a distortion shifts atoms by up to 0.02 Å, which is averaged out in the structure that is given."]}, "run_times": {"this_calculation": ["The learned potential PET-OMat, first guess at the structure, which DFT may not use (20 atoms): 15 s on 4 vCPUs (Intel Xeon).", "The learned potential PET-OMat, screening and relaxations of candidate slabs, 3 runs (at most 96 atoms): from 68 s (1 face) to 3.9 min (8 faces) on 16 vCPUs (AMD EPYC), summing to 6.3 min.", "r²SCAN relaxation in a fixed cell (80 atoms, 9 k-points, spin-polarised, cell with vacuum, 6 steps): 21 min on 16 vCPUs (AMD EPYC).", "r²SCAN relaxation in a fixed cell (80 atoms, 9 k-points, spin-polarised, cell with vacuum, 7 steps): 33 min on 32 vCPUs (AMD EPYC).", "r²SCAN single point (80 atoms, 25 k-points, spin-polarised, cell with vacuum): 39 min on 16 vCPUs (AMD EPYC).", "r²SCAN single point, 2 runs (spin-polarised): 12 min (20 atoms, 600 k-points) and 49 min (80 atoms, 25 k-points, cell with vacuum) on 32 vCPUs (AMD EPYC).", "r²SCAN relaxation in a fixed cell, with its SCF unconverged, 6 runs (40 atoms, spin-polarised, cell with vacuum): from 57 min to 91 min (both of those: 20 k-points) on 16 vCPUs (AMD EPYC), summing to 7.3 h.", "r²SCAN relaxation in a fixed cell, with its SCF unconverged, 2 runs (80 atoms, 15 k-points, spin-polarised, cell with vacuum): 28 to 44 min each on 32 vCPUs (AMD EPYC).", "r²SCAN relaxation in a fixed cell, unfinished (40 atoms, 25 k-points, spin-polarised, cell with vacuum): 5.0 h on 32 vCPUs (AMD EPYC).", "r²SCAN relaxation in a fixed cell, unfinished (40 atoms, 20 k-points, spin-polarised, cell with vacuum): 7.5 h on 16 vCPUs (AMD EPYC).", "r²SCAN relaxation in a fixed cell, out of memory, 4 runs (spin-polarised, cell with vacuum): from 2 s (40 atoms, 20 k-points) to 9 s (80 atoms, 15 k-points) on 32 vCPUs (AMD EPYC), summing to 16 s.", "Together these used 503 vCPU-hours."]}}